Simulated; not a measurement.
{"formula": "Li6CdI8", "space_group": "Fm-3m", "property": "Bader charges", "method": {"name": "r²SCAN+rVV10, with Bader's analysis of the density", "program": "our DFT code", "known_error": "In our tests on over 100 crystals, our DFT code's and VASP's mean charges of an element differed by 0.01 e in the median, and by about 0.3 e at most, in perchlorates, where our DFT code's match a calculation with all the electrons."}, "notes": ["Sites are numbered by element in the order of the structure's list, and are given only where an element's atoms differ by 0.05 e or more.", "A Bader charge is not an oxidation state: in a salt it's usually smaller, and in an alloy it also counts how the atoms share the space.", "Our own script averages the atoms' charges, and gives any maximum of the density on a bond between two like atoms of a non-metal or metalloid to those atoms.", "The values leave out spin–orbit coupling.", "The remaining notes are on the crystal's structure and ground state.", "The gap of a halide in r²SCAN+rVV10 is typically 25 to 35% too narrow, by our tests.", "With spin–orbit coupling a gap in r²SCAN+rVV10 is usually too narrow, so it needn't be nearer the real one than the gap without."], "structure": {"cell": {"a": 11.962}, "sites": [["Li", "24d", 0, 0.25, 0.25], ["Cd", "4a", 0, 0, 0], ["I", "8c", 0.25, 0.25, 0.25], ["I", "24e", 0.2497, 0, 0]], "relaxed_in": "r²SCAN+rVV10", "starting_structure": "a calculated one, made by putting other elements into a structure from the Materials Project or the Crystallography Open Database and relaxing it with the learned potential PET-OMat"}, "values": {"mean_charges_e": {"Li": 0.91, "Cd": 0.9, "I": -0.79}, "charges_of_unlike_sites_e": {"I1": -0.91, "I2": -0.76}, "mean_basin_volumes_Å3": {"Li": 4.2, "Cd": 18.3, "I": 48.0}}, "ground_state": {"method": "r²SCAN+rVV10", "program": "our DFT code", "energy_above_hull_meV_per_atom": 2, "magnetic_order": "none"}, "run_times": {"this_property": ["Our DFT code, r²SCAN+rVV10 single point with Bader charges (15 atoms, 5×5×5 k-mesh): 24 s on 4 vCPUs (Intel Xeon)."]}}